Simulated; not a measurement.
{"formula": "Rb3Au3Sb2", "space_group": "R-3m", "property": "Seebeck coefficient against doping and temperature", "of": {"carriers": "electrons"}, "method": {"name": "Boltzmann equation at a constant relaxation time, on r²SCAN's bands with spin–orbit coupling and without rVV10", "program": "The DFT code and BoltzTraP2 26.3.1", "known_error": "In our only tests with gaps over 1 eV in r²SCAN, on three oxides and TiCoSb, whose gaps reach 2.2 eV, it fell short of all 14 measured coefficients, typically by a third."}, "notes": ["BoltzTraP2 interpolated the bands from 223 k-points that symmetry leaves distinct, and misses further points near the edges by about 1 meV.", "Each mass is that of one parabolic band with as many electrons and the same conductivity or Seebeck coefficient.", "The values without an axis are for grains of all orientations side by side.", "While one sign of carrier conducts, the coefficient depends on how the relaxation time changes with energy, and not on its length. The second set of values has scattering in proportion to the density of states, which in doped crystals missed measurements by more, nearly always falling short, and sometimes had the wrong sign.", "Doping only moves the Fermi level in the static crystal's bands, which is crude at 10²¹ per cm³. Phonon drag and polarons are left out, and whether the crystal can be so doped or so heated isn't calculated.", "The remaining notes are on the crystal's structure and ground state.", "The gap in r²SCAN+rVV10 is typically 20 to 30% too narrow, by our tests."], "values": {"net_doping_per_cm3": [1e+18, 1e+19, 1e+20, 1e+21], "seebeck_coefficient_microvolt_per_K": {"300 K": [-371, -184, -69, -42], "600 K": [-485, -293, -151, -73], "900 K": [-576, -385, -219, -100]}, "seebeck_coefficient_with_scattering_by_density_of_states_microvolt_per_K": {"300 K": [-317, -137, -10, -22], "600 K": [-405, -212, -48, -28], "900 K": [-466, -271, -95, -31]}, "seebeck_coefficient_by_axis_microvolt_per_K": {"a": {"300 K": [-371, -184, -67, -40], "600 K": [-482, -290, -146, -70], "900 K": [-571, -379, -212, -95]}, "c": {"300 K": [-377, -190, -88, -51], "600 K": [-515, -326, -194, -90], "900 K": [-615, -437, -268, -123]}}, "conductivity_over_relaxation_time_1e18_per_ohm_m_s": {"300 K": [0.092, 0.89, 7.4, 53], "600 K": [0.081, 0.8, 7.0, 51], "900 K": [0.07, 0.69, 6.3, 48]}, "conductivity_over_relaxation_time_by_axis_1e18_per_ohm_m_s": {"a": {"300 K": [0.13, 1.2, 10, 67], "600 K": [0.11, 1.1, 9.4, 64], "900 K": [0.095, 0.93, 8.4, 60]}, "c": {"300 K": [0.02, 0.2, 1.8, 24], "600 K": [0.02, 0.2, 2.0, 24], "900 K": [0.021, 0.21, 2.1, 23]}}, "undoped_seebeck_coefficient_microvolt_per_K": {"900 K": -317}, "undoped_seebeck_coefficient_with_scattering_by_density_of_states_microvolt_per_K": {"900 K": -645}, "undoped_seebeck_coefficient_by_axis_microvolt_per_K": {"a": {"900 K": -475}, "c": {"900 K": 312}}, "undoped_conductivity_over_relaxation_time_1e18_per_ohm_m_s": {"900 K": 0.0069}, "undoped_conductivity_over_relaxation_time_by_axis_1e18_per_ohm_m_s": {"a": {"900 K": 0.0082}, "c": {"900 K": 0.0041}}, "undoped_carriers_of_each_sign_per_cm3": {"900 K": 7.1e+16}, "fermi_level_above_the_conduction_band_bottom_eV": {"300 K": [-0.05, 0.03, 0.17, 0.41], "600 K": [-0.16, -0.03, 0.14, 0.4], "900 K": [-0.3, -0.12, 0.09, 0.38]}, "conductivity_mass_in_electron_masses": {"300 K": [0.31, 0.32, 0.38, 0.54], "600 K": [0.35, 0.35, 0.41, 0.56], "900 K": [0.4, 0.41, 0.45, 0.59]}, "seebeck_mass_in_electron_masses": {"300 K": [0.39, 0.39, 0.51, 1.4], "600 K": [0.47, 0.48, 0.66, 1.3], "900 K": [0.65, 0.66, 0.81, 1.2]}, "highest_power_factor_over_relaxation_time_1e10_W_per_m_K2_s": {"300 K": 10, "600 K": 30, "900 K": 50}, "doping_at_that_power_factor_per_cm3": {"300 K": 7e+20, "600 K": 6e+20, "900 K": 6e+20}, "seebeck_coefficient_at_that_power_factor_microvolt_per_K": {"300 K": -52, "600 K": -95, "900 K": -125}, "with_a_coefficient_of_at_least_100_microvolt_per_K": {"highest_power_factor_over_relaxation_time_1e10_W_per_m_K2_s": {"300 K": 3.2, "600 K": 30}, "doping_at_that_power_factor_per_cm3": {"300 K": 2e+19, "600 K": 5e+20}, "seebeck_coefficient_at_that_power_factor_microvolt_per_K": {"300 K": -134, "600 K": -101}}, "gap_of_these_bands_eV": 1.22}, "structure": {"cell": {"a": 6.406, "c": 21.78}, "sites": [["Rb", "3a", 0, 0, 0], ["Rb", "6c", 0, 0, 0.4198], ["Au", "9d", 0.5, 0, 0.5], ["Sb", "6c", 0, 0, 0.255]], "relaxed_in": "r²SCAN+rVV10", "starting_structure": "a measured one from the Crystallography Open Database"}, "ground_state": {"method": "r²SCAN+rVV10", "program": "dft", "energy_above_hull_meV_per_atom": 0, "magnetic_order": "none"}, "notes_on_the_results": {"notes": ["The bands have a gap of 1.22 eV, against a gap of 1.31 eV without spin–orbit coupling.", "Within 0.3 eV of their bottom, the conduction bands have minima at the zone-boundary point k = (0, 0, 1.5) (one valley) and at the zone-boundary point k = (0, 0.5, 1) (3 valleys, 0.22 eV higher). Here k is in the reciprocal axes of the conventional cell. Valleys with a barrier of under 15 meV between them count as one.", "The undoped values hang on the gap, and the coefficient above all on the assumption that electrons and holes have the same relaxation time. At 900 K they hold only for a perfect crystal, since a real one's defects can outnumber so few carriers. At 300 and 600 K the gap is too wide for the sums to give them.", "The highest power factor is sought among the dopings of 10¹⁷ to 10²¹ per cm³ that give the coefficient the carriers' own sign, and leave the Fermi level within 0.5 eV of the gap. At 300 and 600 K its coefficient is under 100 μV/K in size, so the carriers' own conduction of heat would leave a poor thermoelectric."]}, "run_times": {"this_property": ["r²SCAN single point, 2 runs (8 atoms): 7 s (50 k-points) and 18 s (196 k-points) on 4 vCPUs.", "r²SCAN single point with band energies, 2 runs (8 atoms, 50 k-points): 14 s (bands at 49 k-points) and 19 s (bands at 35 k-points) on 4 vCPUs.", "r²SCAN+SOC single point with band energies, 3 runs (8 atoms, 50 k-points): from 9 s (bands at 28 k-points) to 38 s (bands at 120 k-points) on 16 vCPUs (AMD EPYC), summing to 77 s.", "BoltzTraP2, band interpolation and Boltzmann transport (8 atoms, 8 bands, 223 irreducible k-points): 5 s on 4 vCPUs (AMD EPYC).", "BoltzTraP2, band interpolation and search for valleys (8 atoms, 8 bands, 223 irreducible k-points): 3 s on 4 vCPUs (AMD EPYC).", "Together these used 25 vCPU-minutes."]}}